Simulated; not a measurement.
{"material": "amorphous Al₅₉Ti₂₉Hf₁₂ oxide", "nominal_atomic_percent": {"Al": 21.81, "Hf": 4.44, "O": 63.03, "Ti": 10.72}, "how_its_cells_were_made": "The learned potential PET-MAD-S 1.6 cooled 6 melts of about 101 atoms (starting temperature 3000 to 3500 K) at 66 to 77 K/ps, with its pressure corrected to DFT's, to 45% of their starting temperature, and then to 300 K in a few ps. VASP, in r²SCAN+rVV10 without spin, then relaxed each glass's atoms and volume at 0 K. Springs kept the hot anions from pairing. So fast a quench leaves more disorder than a real glass has, and the composition may really crystallise or unmix.", "cell": "Number 3 of 6. One cell's values scatter about the glass's.", "atoms_in_the_cell": {"Al": 22, "Hf": 4, "O": 63, "Ti": 11}, "structure": {"method": "A learned potential's quench, last relaxed in r²SCAN+rVV10 by our DFT code.", "cubic_cell_side_angstrom": 10.368, "positions_angstrom": {"Al": [[2.27, 6.31, 2.51], [4.9, 8.1, 8.78], [8.54, 4.25, 1.63], [8.42, 8.86, 1.58], [10.14, 8.41, 9.09], [4.84, 3.35, 5.37], [5.42, 0.46, 0.95], [2.77, 8.55, 6.43], [4.59, 5.14, 7.36], [2.63, 9.76, 9.34], [7.58, 2.25, 6.44], [3.85, 5.19, 10.36], [2.74, 1.47, 6.45], [3.93, 8.27, 0.91], [10.35, 3.24, 6.65], [4.49, 2.94, 2.09], [6.56, 1.2, 3.75], [9.37, 4.12, 4.22], [2.17, 3.41, 3.95], [0.61, 10.07, 5.24], [8.61, 9.3, 6.27], [10.35, 0.88, 8.06]], "Hf": [[2.1, 2.38, 0.38], [5.69, 10.13, 6.25], [5.99, 5.37, 2.89], [4.62, 2.28, 8.81]], "O": [[2.92, 5.5, 6.76], [6.27, 1.09, 9.75], [9.72, 8.81, 4.86], [9.8, 3.2, 2.68], [0.64, 0.98, 4.04], [8.25, 1.04, 3.46], [6.71, 2.71, 7.94], [8.69, 0.38, 9.08], [4.94, 3.82, 3.64], [0.15, 5.02, 7.02], [9.31, 2.42, 7.97], [1.22, 2.04, 7.18], [6.57, 7.68, 9.71], [4.28, 3.37, 7.15], [8.91, 8.53, 10.31], [2.24, 8.92, 0.6], [3.23, 2.47, 5.04], [5.68, 10.11, 4.2], [4.21, 1.88, 0.6], [0.77, 3.68, 5.02], [7.94, 6.12, 6.27], [7.05, 9.83, 1.03], [7.77, 4.49, 3.3], [0.32, 6.74, 9.08], [6.16, 2.12, 5.27], [1.02, 0.92, 1.35], [9.96, 0.08, 6.58], [2.59, 9.41, 3.46], [7.07, 8.49, 5.83], [4.75, 4.6, 1.39], [0.96, 7.53, 2.59], [8.8, 3.22, 5.64], [4.32, 8.58, 5.6], [9.95, 5.83, 4.39], [2.2, 5.57, 0.89], [0.82, 9.82, 8.88], [1.54, 7.5, 5.75], [4.18, 6.94, 10.1], [7.58, 0.47, 6.4], [2.17, 10.18, 6.03], [3.2, 8.57, 8.11], [2.67, 2.94, 2.33], [4.3, 0.91, 7.2], [9.76, 5.49, 1.24], [5.71, 7.04, 3.99], [5.54, 4.99, 5.8], [3.76, 7.23, 2.39], [0.59, 3.54, 10.08], [7.12, 5.45, 1.1], [4.46, 9.51, 10.02], [8.14, 2.99, 0.44], [2.71, 1.16, 9.2], [5.32, 4.84, 9.08], [5.79, 1.7, 2.3], [3.21, 3.73, 9.59], [8.22, 7.54, 2.7], [9.09, 8.16, 7.64], [6.1, 9.36, 8.09], [5.28, 6.85, 7.48], [4.74, 9.47, 2.01], [9.83, 9.64, 2.28], [2.34, 5.24, 3.91], [8.26, 5.4, 8.9]], "Ti": [[4.44, 8.69, 3.65], [6.74, 5.88, 9.76], [9.18, 6.21, 7.57], [9.76, 7.43, 3.6], [7.3, 9.55, 9.54], [1.54, 5.68, 5.71], [0.57, 5.32, 10.33], [1.38, 9.53, 2.11], [6.28, 6.84, 5.86], [9.85, 1.3, 2.73], [7.89, 2.13, 9.28]]}}, "density": {"method": "The volume that VASP's r²SCAN+rVV10 gave after the learned potential's quench.", "known_error": "It was 4% from the measured density (root mean square) in 45 oxide glasses and dense films.", "g_per_cm3": 4.23}, "thermal_conductivity": {"method": "Calculated by the harmonic theory of Allen and Feldman, in r²SCAN+rVV10 without spin, by our plane-wave PAW DFT code. That relaxed the cell's atoms again at its volume, to 0.003 eV/Å, and found its force constants by perturbation theory, at 500 eV and Γ. They were interpolated to 4×4×4 wavevectors, with the long-ranged forces of the Born charges. A mode's diffusivity sums its couplings to the others by the heat flux, and we gave that sum's delta function a Gaussian's standard deviation of 1.4 meV, which is four spacings of the lower half of the modes. The modes have Bose–Einstein statistics, and the structure is frozen at every temperature. Anharmonicity, the long free paths of sound waves, any electrons' heat and a film's interfaces are left out.", "known_error": "It usually reads low, and it failed its check on films. For about 55 bulk oxide glasses at room temperature, it gave a median 0.8 of the measured value, and 0.65 to 1.1 for eight in ten. About a quarter of those were measured as diffusivities, which we multiplied by our own heat capacities. For 19 oxide and nitride films the median was 0.8 too, but that range was 0.5 to 1.6, and it predicted the changes between one laboratory's films no better than assuming none. In–Zn and In–Ga–Zn oxides read 0.45 to 0.75, and no oxide of Hf or Zr could be checked. Other temperatures are nearly unchecked, and the cold values can be much lower still, as Si₃N₄'s was at 100 K.", "at_300_k_w_per_m_k": 1.24, "along_x_y_and_z_at_300_k_w_per_m_k": [1.23, 1.17, 1.32], "by_temperature_w_per_m_k": {"100 K": 0.479, "150 K": 0.752, "200 K": 0.965, "250 K": 1.12, "300 K": 1.24, "400 K": 1.4, "500 K": 1.48, "600 K": 1.54}}, "dielectric_response": {"method": "Perturbation theory in r²SCAN+rVV10 by our DFT code, on a shifted 2×2×2 mesh, with the ions' part from the harmonic modes at Γ. One soft mode can dominate that part in a cell.", "known_error": "These weren't themselves checked against measurements. In 356 oxide cells both constants were a median 2% above those of a method in VASP, whose static constant erred by about 25% against measured oxides. That one was 1.6 to 1.8 times too high for five of nine films with much La or Zr, and only 0.4 to 0.6 of the four highest measured constants, those of Nb₂O₅, SrTa₂O₆, LaLuO₃ and a bismuth borate.", "electronic_dielectric_constant": 3.73, "static_dielectric_constant": 13.0, "mean_born_charges_e": {"Al": 3.03, "Hf": 4.94, "O": -2.12, "Ti": 4.29}}, "run_times": ["r²SCAN+rVV10 relaxation, perturbation theory with a field and Allen–Feldman sums in our DFT code (100 atoms): 393 s on 16 vCPUs (AMD EPYC)."]}